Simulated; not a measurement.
{"formula": "AgAl3As2Se2", "space_group": "P-4m2", "property": "vacancy", "of": {"defect": "Al vacancy", "site": ["Al", "2f", 0.5, 0.5, 0.2622], "ends_as": "Ag on Al's site, 4.2 Å from a vacancy of Ag", "charge": 0}, "method": {"name": "r²SCAN supercell, relaxed in a fixed cell", "program": "dft", "known_error": "In 25 pure metals the vacancy's energy was 0.3 eV from the measured one on average and up to 1.1 eV off, and five vacancies other than O's in compounds with a gap were 0.2 to 1.1 eV too low; no alloy or metallic compound was checked, and of magnetic compounds only two oxides, whose O vacancies were 0.3 and 0.9 eV too high."}, "notes": ["It is in a supercell of 64 atoms that repeats every 11.3 Å.", "In the compound the chemical potential of Al is at most its element's, and wherever it is lower, the vacancy costs less by as much.", "This functional tends to spread holes that may really be localised, with a distortion and a deep level, and no starting structure was made to localise a single one.", "Only the neutral defect was calculated, though in a crystal with a gap a charged one may cost less.", "An element's sites are numbered in the order in which the structure lists them.", "The remaining notes are on the crystal's structure and ground state.", "r²SCAN puts Cu's and Ag's filled d levels too high, so such a compound's gap is typically 0.6 to 1.1 eV too narrow, and can close."], "caution": "Some of these results are doubtful; see the notes after them.", "structure": {"cell": {"a": 3.989, "c": 11.963}, "sites": [["Ag", "1a", 0, 0, 0], ["Al", "1d", 0, 0, 0.5], ["Al", "2f", 0.5, 0.5, 0.2622], ["As", "2g", 0, 0.5, 0.3806], ["Se", "2g", 0, 0.5, 0.8536]], "relaxed_in": "r²SCAN", "starting_structure": "a calculated one, made by putting other elements into a structure from the Materials Project or the Crystallography Open Database and relaxing it with the learned potential PET-OMat"}, "values": {"formation_energy_with_its_atom_put_in_its_element_eV": 3.61, "the_same_with_no_atom_moved_eV": 4.64, "element_as": "fcc Al (space group Fm-3m)", "change_of_net_moment_muB": null}, "ground_state": {"method": "r²SCAN", "program": "dft", "energy_above_hull_meV_per_atom": 18, "magnetic_order": "none"}, "notes_on_the_results": {"notes": ["Of the sites that DFT relaxed, the cheapest is Al2. The energy with no atom moved is rough, since it adds the gain by relaxing as found on the relaxation's coarser k-points.", "Relaxing moves the nearest atoms: 2 Se by 0.10 to 0.38 Å outwards; 2 As by 0.02 Å outwards on average. One Ag atom moves into the empty site and leaves its own, so the defect is an antisite, 4.2 Å from a vacancy of Ag. The distances that shorten by 0.4 Å or more, to under 3.6 Å, are 1 Ag–As from 6.37 to 2.54 Å, 1 Ag–As from 4.97 to 2.55 Å, 1 Ag–Se from 4.79 to 2.69 Å and 1 Se–Se from 3.99 to 3.53 Å.", "It has no moment in this cell, where both spins share an odd number of electrons equally, though a lone vacancy would have at least one unpaired. The crystal's gap in r²SCAN is 1.66 eV, and the vacancy leaves 3.0 holes in the valence band or near it. Electrons or holes crowd the band of so small a cell, and an estimate of that, 0.02 eV, has been taken off the energy.", "The final run's finer k-points raised the vacancy's energy by 0.10 eV, which is included. A learned potential (PET-OMat) gave DFT its first guesses, and found no other low minimum by pushing the atoms around this vacancy. Eight further starting structures for DFT had a new bond between two of the vacancy's anions, or one anion moved into the empty site. Those gave no clearly lower form. The potential also relaxed nearby atoms of other elements into the empty site. Only its lowest result was a further starting structure for DFT, with one Ag moved in from 4.2 Å away. That led to the lowest form. No run began with a new bond between the anions around the site that the Ag left, which might lower the form with the moved Ag. A form with the site still empty could persist behind a barrier, which wasn't calculated. Such a starting structure might lower another site too. Such a search can miss a still lower form. Also relaxed: Al2 from its first guess, 0.56 eV higher (its largest move is Ag's 0.42 Å and its shortest new contact is Ag–Ag at 3.20 Å); Al1 from its first guess, 1.03 eV higher (its largest move is As's 0.20 Å); Al1 from a starting structure with an anion in the empty site, 1.75 eV higher (its largest move is As's 2.30 Å, its shortest new contact is As–As at 2.49 Å and its highest filled level lies about 0.7 eV above the valence band). Part of that comparison is only on the relaxation's coarser k-points."]}, "run_times": {"this_property": ["The learned potential PET-OMat, relaxations of a supercell with a vacancy (63 atoms, 2 defect positions): 33 s on 16 vCPUs (AMD EPYC).", "r²SCAN relaxation in a fixed cell, 13 runs (63 atoms, 4 k-points): from 16 s to 99 s (both of those: 8 steps) on 16 vCPUs, summing to 8.5 min.", "r²SCAN single point, 23 runs (63 atoms): from 13 s to 83 s (both of those: 4 k-points, spin-polarised) on 16 vCPUs, summing to 14 min.", "r²SCAN single point, 3 runs: from 12 s (8 atoms, 216 k-points) to 39 s (63 atoms, 4 k-points) on 4 vCPUs (Intel Xeon), summing to 84 s.", "r²SCAN single point, 6 runs: from 8 s (8 atoms, 32 k-points) to 5.8 min (63 atoms, 3×3×3 k-mesh) on 4 vCPUs (Intel Xeon), summing to 19 min.", "r²SCAN relaxation in a fixed cell, 2 runs (4 k-points, 5 steps): 2.9 min (64 atoms) and 3.3 min (63 atoms) on 4 vCPUs (Intel Xeon).", "Together these used 7.8 vCPU-hours.", "Its runs, timed or not, include those on the perfect crystal, but not any shared ones behind its element's energy.", "Besides those, the learned potential PET-OMat, relaxations with an atom of another element moved into the empty site: 3 min on 16 vCPUs (Intel Xeon), for 64 vacancies at once."]}}